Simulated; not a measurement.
{"material": "amorphous AlNbO₄ on monolayer WS₂", "family": "amorphous insulators on monolayer channels", "design": {"channel": "WS2", "host": "Al", "guest": "Nb", "share": 0.5, "nitrogen": 0}, "what": "one cell of amorphous AlNbO₄", "formula": "Al18Nb18O72", "method": "Quenched from the melt with the learned potential PET-MAD, which also gave the vibrations, and relaxed with its cell in r²SCAN (our DFT code). The gap with vibrations is from one snapshot, so its difference from the gap at rest is noisy. A gap is at Γ. It passes over one filled level for every 20 anions, and up to as many empty ones that are spread over fewer than ten atoms. Our DFT code is version 0.2.0, and VASP is version 6.6.1, in our patched build r10. PET-MAD gives forces in two ways, as the gradient of its energy and by a quicker direct prediction, which needn't agree with it. This cell was quenched with the gradient, and the glasses in the method's own check against measurements with the direct forces. The optical permittivity is from r²SCAN in VASP.", "check_against_measurements": {"summary": "This method failed its check, against 20 barriers for holes by photoemission on MoS₂ and WS₂ of one or more layers. A change of insulator was 1.31 eV off (root mean square), where 0.5 was allowed and predicting no change gives 1.28. The values were 1.0 eV off, and the worst, one each of TiO₂ and ZnO, 2.5 eV. Three changes of channel on silica were 0.95 eV off, against 0.57. Six conduction edges by internal photoemission were from 0.4 eV too low to 1.4 eV too high. These figures are from before hydrogen was tethered to the anions in the melt. The channel's gap, which the barrier for electrons subtracts, is unchecked, as are the density, the permittivity and the bonds.", "properties": {}}, "caveats": ["By our own rule, a cell is partly crystallised if its cations' strongest Bragg peak is over half a perfect crystal's. Glassy ones have 0.15 to 0.4 of it, and some lie between.", "The hybrid's gaps of these glasses can miss those of real films by about 2 eV either way. Silica's is 9.9 eV against a measured 8.9 (Afanas'ev and Stesmans, 2000)."], "quench_ps": 13.8, "partly_crystallised": false, "density_g_cm3": 3.506, "optical_permittivity_zz": 3.486, "gap_ev": {"r2scan": 3.901, "hse06": 4.991, "dielectric_dependent_pbe0": 6.109, "dielectric_dependent_pbe0_with_vibrations": 5.861}, "cations": {"Al": {"anions_around": 4.389, "median_bond_angstrom": 1.786}, "Nb": {"anions_around": 5.167, "median_bond_angstrom": 1.923}}, "largest_force_left_ev_angstrom": 0.046, "structure_from_learned_potential": {"lattice_angstrom": [[11.67, 0.0, 0.0], [0.0, 11.67, 0.0], [0.0, 0.0, 11.67]], "sites_fractional": [["O", 0.9532, 0.7747, 0.7224], ["Al", 0.3231, 0.1918, 0.1341], ["O", 0.5939, 0.5596, 0.8399], ["O", 0.6884, 0.1855, 0.643], ["Nb", 0.7055, 0.5846, 0.7264], ["Al", 0.3449, 0.3913, 0.0003], ["O", 0.3341, 0.4039, 0.8409], ["O", 0.2075, 0.8363, 0.7121], ["Al", 0.6225, 0.9632, 0.8578], ["O", 0.8041, 0.663, 0.8435], ["O", 0.5905, 0.4098, 0.2362], ["O", 0.3106, 0.7529, 0.9606], ["Nb", 0.3928, 0.8795, 0.024], ["O", 0.7132, 0.8732, 0.7748], ["O", 0.5303, 0.9712, 0.7116], ["O", 0.1544, 0.3406, 0.3611], ["Al", 0.4015, 0.0699, 0.4662], ["Al", 0.8552, 0.7018, 0.2936], ["O", 0.6767, 0.2388, 0.0762], ["O", 0.5515, 0.6038, 0.0978], ["O", 0.7198, 0.6304, 0.2738], ["O", 0.0544, 0.2183, 0.5012], ["O", 0.3387, 0.7245, 0.4715], ["O", 0.0745, 0.5874, 0.5772], ["O", 0.1867, 0.1574, 0.189], ["Al", 0.553, 0.0719, 0.2546], ["Nb", 0.1841, 0.6449, 0.9612], ["O", 0.6795, 0.7028, 0.6235], ["O", 0.9377, 0.9335, 0.8679], ["O", 0.4092, 0.8478, 0.1762], ["O", 0.558, 0.5477, 0.4302], ["O", 0.964, 0.0842, 0.6838], ["O", 0.1215, 0.7256, 0.0835], ["Nb", 0.0953, 0.8712, 0.3814], ["Nb", 0.3676, 0.3792, 0.693], ["Nb", 0.5817, 0.5695, 0.2531], ["O", 0.6661, 0.1309, 0.3402], ["O", 0.3143, 0.3515, 0.1568], ["O", 0.9246, 0.4148, 0.4361], ["O", 0.8346, 0.1362, 0.4635], ["Nb", 0.9841, 0.0772, 0.842], ["O", 0.1538, 0.6404, 0.8003], ["Al", 0.6824, 0.1111, 0.5067], ["O", 0.8087, 0.8341, 0.2361], ["O", 0.5081, 0.297, 0.688], ["O", 0.4539, 0.9978, 0.3412], ["O", 0.4526, 0.6771, 0.2993], ["O", 0.537, 0.8305, 0.4663], ["Nb", 0.0407, 0.099, 0.1724], ["Al", 0.2353, 0.4277, 0.2653], ["O", 0.6926, 0.3221, 0.8422], ["Nb", 0.091, 0.7262, 0.6732], ["Nb", 0.7151, 0.1913, 0.9304], ["Al", 0.2025, 0.2568, 0.4819], ["O", 0.4605, 0.7714, 0.679], ["O", 0.2465, 0.3226, 0.6103], ["Nb", 0.4092, 0.578, 0.4638], ["Nb", 0.7662, 0.929, 0.1175], ["O", 0.4739, 0.1836, 0.1807], ["Al", 0.6585, 0.3213, 0.6957], ["O", 0.3348, 0.0374, 0.0443], ["O", 0.7297, 0.0156, 0.9652], ["Nb", 0.359, 0.8864, 0.6951], ["Nb", 0.2999, 0.1078, 0.8793], ["O", 0.3433, 0.95, 0.8529], ["O", 0.3191, 0.2366, 0.9834], ["O", 0.7049, 0.9627, 0.5457], ["Nb", 0.6136, 0.8532, 0.6089], ["Al", 0.8171, 0.1383, 0.3116], ["O", 0.3927, 0.519, 0.6183], ["O", 0.9477, 0.2175, 0.277], ["Al", 0.0636, 0.6488, 0.1976], ["O", 0.5253, 0.1167, 0.5348], ["O", 0.8727, 0.186, 0.887], ["O", 0.8623, 0.5349, 0.6691], ["Nb", 0.4085, 0.8252, 0.3539], ["Al", 0.5959, 0.5153, 0.9839], ["O", 0.5883, 0.1183, 0.8455], ["Al", 0.8414, 0.8161, 0.8344], ["Al", 0.5298, 0.1339, 0.6919], ["Al", 0.0099, 0.3064, 0.3835], ["O", 0.018, 0.9931, 0.4474], ["O", 0.7488, 0.5102, 0.012], ["O", 0.0275, 0.0926, 0.0186], ["O", 0.3025, 0.1674, 0.431], ["Al", 0.9648, 0.1019, 0.5355], ["O", 0.2513, 0.8787, 0.3435], ["O", 0.8647, 0.6603, 0.4419], ["Nb", 0.9279, 0.5459, 0.5272], ["O", 0.1052, 0.7976, 0.5212], ["O", 0.0181, 0.7444, 0.3085], ["O", 0.3469, 0.9606, 0.5565], ["O", 0.6236, 0.9689, 0.1693], ["Al", 0.5535, 0.309, 0.1341], ["O", 0.8196, 0.7981, 0.0045], ["O", 0.3765, 0.1465, 0.7476], ["O", 0.1385, 0.531, 0.2304], ["O", 0.0608, 0.9558, 0.2247], ["O", 0.9132, 0.6275, 0.168], ["O", 0.8472, 0.0564, 0.1841], ["O", 0.5017, 0.3939, 0.0154], ["Nb", 0.8591, 0.6243, 0.0069], ["O", 0.6695, 0.4557, 0.6393], ["O", 0.3339, 0.4791, 0.3704], ["O", 0.5348, 0.8848, 0.9562], ["O", 0.0005, 0.5821, 0.9606], ["O", 0.1504, 0.1079, 0.8317], ["O", 0.26, 0.5189, 0.0096]]}, "structure_after_r2scan": {"lattice_angstrom": [[11.853, 0.248, 0.083], [0.248, 11.962, -0.039], [0.083, -0.039, 11.064]], "sites_fractional": [["O", 0.9615, 0.7647, 0.7403], ["Al", 0.3219, 0.1913, 0.1471], ["O", 0.5884, 0.5557, 0.8321], ["O", 0.686, 0.1862, 0.645], ["Nb", 0.7058, 0.5834, 0.7207], ["Al", 0.3428, 0.3853, 0.0094], ["O", 0.3205, 0.3968, 0.8474], ["O", 0.2206, 0.8234, 0.7172], ["Al", 0.6292, 0.9712, 0.8561], ["O", 0.7884, 0.6672, 0.8464], ["O", 0.5775, 0.4129, 0.2444], ["O", 0.3249, 0.7648, 0.9654], ["Nb", 0.4074, 0.8877, 0.0251], ["O", 0.7248, 0.8781, 0.771], ["O", 0.5415, 0.9768, 0.7088], ["O", 0.1505, 0.3419, 0.3647], ["Al", 0.4058, 0.0764, 0.4675], ["Al", 0.8198, 0.6984, 0.293], ["O", 0.6816, 0.2358, 0.0899], ["O", 0.5215, 0.5947, 0.097], ["O", 0.6908, 0.6376, 0.2717], ["O", 0.0516, 0.2164, 0.4997], ["O", 0.3442, 0.7438, 0.5083], ["O", 0.0833, 0.6009, 0.5665], ["O", 0.1894, 0.1468, 0.2017], ["Al", 0.5589, 0.0744, 0.2527], ["Nb", 0.2196, 0.6508, 0.9552], ["O", 0.6878, 0.7033, 0.6166], ["O", 0.9403, 0.9353, 0.8758], ["O", 0.4299, 0.851, 0.1824], ["O", 0.5326, 0.5448, 0.443], ["O", 0.9752, 0.066, 0.6728], ["O", 0.1031, 0.6993, 0.0536], ["Nb", 0.1017, 0.871, 0.3626], ["Nb", 0.3594, 0.374, 0.6933], ["Nb", 0.5587, 0.5691, 0.2577], ["O", 0.67, 0.1362, 0.3348], ["O", 0.3087, 0.3472, 0.1679], ["O", 0.9293, 0.421, 0.4352], ["O", 0.8352, 0.1352, 0.463], ["Nb", 0.989, 0.0709, 0.8403], ["O", 0.1659, 0.6335, 0.7996], ["Al", 0.685, 0.1117, 0.5034], ["O", 0.8065, 0.838, 0.2536], ["O", 0.5082, 0.3058, 0.6858], ["O", 0.4585, 0.003, 0.3379], ["O", 0.4343, 0.6827, 0.3111], ["O", 0.5464, 0.8303, 0.4635], ["Nb", 0.0495, 0.0867, 0.1811], ["Al", 0.2217, 0.4321, 0.2678], ["O", 0.6888, 0.32, 0.8473], ["Nb", 0.0969, 0.7326, 0.6692], ["Nb", 0.7181, 0.1894, 0.9331], ["Al", 0.1958, 0.2531, 0.4841], ["O", 0.4848, 0.7759, 0.6957], ["O", 0.2375, 0.3216, 0.6148], ["Nb", 0.387, 0.5898, 0.4746], ["Nb", 0.7759, 0.9274, 0.1206], ["O", 0.4746, 0.1859, 0.1845], ["Al", 0.6563, 0.3242, 0.6928], ["O", 0.3441, 0.0389, 0.0479], ["O", 0.7348, 0.0191, 0.9636], ["Nb", 0.366, 0.8737, 0.6878], ["Nb", 0.3007, 0.1079, 0.8776], ["O", 0.352, 0.9528, 0.8435], ["O", 0.3135, 0.2329, 0.988], ["O", 0.7078, 0.9631, 0.5321], ["Nb", 0.6289, 0.8583, 0.6119], ["Al", 0.8197, 0.1434, 0.3041], ["O", 0.3696, 0.518, 0.629], ["O", 0.9457, 0.2199, 0.2704], ["Al", 0.0502, 0.637, 0.1858], ["O", 0.5278, 0.1225, 0.5312], ["O", 0.8719, 0.1779, 0.8784], ["O", 0.8688, 0.5427, 0.6682], ["Nb", 0.4145, 0.8364, 0.3666], ["Al", 0.58, 0.5058, 0.9814], ["O", 0.5882, 0.123, 0.8521], ["Al", 0.8461, 0.8157, 0.8435], ["Al", 0.5329, 0.1414, 0.6943], ["Al", 0.0082, 0.3074, 0.378], ["O", 0.0221, 0.0123, 0.3985], ["O", 0.7245, 0.5049, 0.0225], ["O", 0.0335, 0.1043, 0.0212], ["O", 0.3028, 0.1695, 0.4321], ["Al", 0.9701, 0.0982, 0.5197], ["O", 0.2563, 0.8818, 0.3471], ["O", 0.8669, 0.6631, 0.4367], ["Nb", 0.9392, 0.5524, 0.5229], ["O", 0.0861, 0.8266, 0.529], ["O", 0.0568, 0.7358, 0.3037], ["O", 0.3591, 0.9593, 0.5476], ["O", 0.6313, 0.9704, 0.1676], ["Al", 0.5536, 0.3063, 0.1419], ["O", 0.82, 0.8008, 0.0089], ["O", 0.3802, 0.1563, 0.7453], ["O", 0.1131, 0.5119, 0.2132], ["O", 0.0815, 0.9358, 0.1915], ["O", 0.9002, 0.6336, 0.1741], ["O", 0.8601, 0.0478, 0.1855], ["O", 0.4977, 0.3836, 0.0155], ["Nb", 0.8376, 0.607, 0.0078], ["O", 0.6857, 0.4514, 0.6326], ["O", 0.3058, 0.5064, 0.3704], ["O", 0.5462, 0.8889, 0.9535], ["O", 0.9557, 0.5335, 0.9565], ["O", 0.1556, 0.0998, 0.8259], ["O", 0.2869, 0.5271, 0.0221]]}, "run_times": ["r²SCAN and HSE06 on the channel in our DFT code, 2 runs (3 to 12 atoms): 22 to 28 s each on 16 vCPUs (AMD EPYC, Intel Xeon).", "melt and quench of the film with PET-MAD, 16 runs (132 atoms): 2,175 to 5,385 s each on 4 vCPUs (AMD EPYC).", "relaxation of the sheet on the film with PET-MAD and D3, 16 runs (168 atoms): 297 to 723 s each on 4 vCPUs (AMD EPYC, Intel Xeon).", "r²SCAN+rVV10 relaxation of the stack in our DFT code, 16 runs (168 atoms): 68 to 136 s each on 16 vCPUs (AMD EPYC, Intel Xeon).", "melt, quench and vibrations of the glass with PET-MAD, on its energy's gradient, 6 runs (108 atoms): 4,153 to 4,322 s each on 4 vCPUs (AMD EPYC).", "r²SCAN relaxation of the glass in our DFT code, 6 runs (108 atoms): 162 to 330 s each on 16 vCPUs (AMD EPYC, Intel Xeon).", "levels of the glass in our DFT code, once with HSE06 and twice with dielectric-dependent PBE0, 6 runs (108 atoms): 221 to 320 s each on 16 vCPUs (AMD EPYC, Intel Xeon)."]}